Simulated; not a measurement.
{"material": "Pt(111) on LiGaO₂(100) (β-NaFeO₂ structure)", "family": "metal films on oxides and halides", "design": {"metal": "Pt(111)", "substrate": "LiGaO2(100)"}, "interface": "Pt(111) on LiGaO₂(100) (β-NaFeO₂ structure)", "metal_structure": "fcc", "model": "A clean film on a clean face, at 0 K. It is strained to a common cell with at least six of its atoms to a layer, and never to a smaller one or a multiple of that, even where the two lattices match, so it usually meets the face at many different sites. The work of adhesion is the work to part them, or twice the metal's surface energy if that is less. The contact angle follows from it by the Young–Dupré equation.", "method": "r²SCAN+rVV10 with PAW, in the DFT code. The learned potential PET-MAD searched for the face's reconstruction and the film's placing, and DFT relaxed the lowest that it found, with the ceramic's lower half held and the film's outer layers rigid. There is no dipole correction. The search had left different reconstructions on the slab's top and its underside, and the film was laid on each. The first is the top's, and the second is the underside's, copied to the top. The work is counted from the more stable interface, which is the first, to the lower of the two bare slabs and of the two free films. The structures, the distances and the work before the sides relax are that interface's. The ceramic's surface energy is that of a slab with the lower of those two reconstructions on both sides, by r²SCAN+rVV10, with its own PAW datasets and a smooth cutoff centred on 540 eV. Each material's crystal, the ceramic's surface energy and the metal's were calculated once beforehand, and aren't among this design's timed runs. The crystals are from the DFT code, and a surface energy whose method isn't given above is from the DFT code.", "check_against_measurements": {"summary": "The work of adhesion was compared with published wetting, mostly read at second hand (Harding 1970, Ogino 1973, Li 1992, Gladkikh 2015, and others). Nearly all is of liquid drops, whose works were divided by 0.78, the median ratio of the liquids' measured tensions to the calculated surface energies. On 46 pairs, changes were 0.73 J/m² off, against 0.84 for predicting none, but changes of substrate alone were no better than predicting none, and Fe, Co and Ni on silica came out about 1 J/m² too low. So the least change is supported only for a change of metal. A single contact angle, fitted to all pairs, does better, at 0.60. Pairs that reacted in the laboratory were left out, though some are allowed here, such as Ti on MgO. The angle was not scored, and the height and the barrier are unchecked. Three pairs that were found later, on Y₂O₃ and BaTiO₃, were missed by 0.4 to 0.6 J/m², and leave those figures nearly as they are. Only 16 of the listed crystals were compared, so the rest are unchecked, as are films of Sb, Bi and compounds.", "properties": {"work of adhesion": {"bar": "missed, with an error in a change of 0.73 J/m² where at most 0.45 was allowed, and 73% of signs right where 80% were needed", "least_change_taken_as_resolved": "0.8 J/m²"}}, "failed": {"a work of adhesion's change between two substrates": "an error in a change of 0.68 J/m², against a bar of 0.45 and 0.60 for predicting no change"}}, "caution": "Some of these results are doubtful; see the notes after them.", "work_of_adhesion_J_per_m2": 1.2, "work_to_part_J_per_m2": 1.2, "work_to_part_before_sides_relax_J_per_m2": 2.53, "work_to_part_by_PET_MAD_J_per_m2": null, "given_back_as_sides_relax_J_per_m2": null, "contact_angle_degrees": 116, "metal_surface_energy_J_per_m2": 2.1, "ceramic_surface_energy_mean_of_both_faces_J_per_m2": 0.98, "first_layer_above_highest_ceramic_atom_angstrom": 2.11, "first_layer_to_nearest_ceramic_atom": {"Pt–O": {"least_angstrom": 2.06, "mean_angstrom": 2.82, "film_atoms": 14, "film_atoms_near_the_least": 5, "near_means_within_angstrom": 0.35}, "Pt–Ga": {"least_angstrom": 2.41, "mean_angstrom": 3.06, "film_atoms": 14, "film_atoms_near_the_least": 3, "near_means_within_angstrom": 0.35}, "Pt–Li": {"least_angstrom": 2.67, "mean_angstrom": 3.17, "film_atoms": 14, "film_atoms_near_the_least": 5, "near_means_within_angstrom": 0.35}}, "in_the_top_angstrom_of_a_cell_of_the_bare_face": "4 O, 2 Li and 2 Ga, for the reconstruction under the film", "area_angstrom2": 94.7, "film_principal_strains": [0.0371, -0.0225], "angle_as_laid_between_film_shortest_in_plane_bond_and_face_shortest_repeat_degrees": 28.6, "k_mesh": [5, 2, 1], "electron_barrier_with_HSE06_edges_eV": 2.33, "ceramic_HSE06_gap_on_its_mesh_eV": 5.14, "barrier_range_over_the_middle_atoms_eV": 1.46, "barrier_definition": "The bulk's HSE06 conduction edge, lined up on the electrostatic potential at the slab's middle atoms, less the slab's r²SCAN+rVV10 Fermi level. The range is the span of those atoms' line-ups. That span is between single sites of a thin, relaxed slab, and isn't the mean's error. In 173 test designs the innermost atoms alone moved the mean by at most about 0.25 eV.", "crystals": ["LiGaO₂ is indexed in Pna21, with a = 5.373 Å, b = 6.331 Å, c = 4.986 Å, as DFT relaxed it. It started from the Crystallography Open Database's entry 1526802, which PET-MAD relaxed first."], "structure_relaxed_by_PET_MAD": {"cell_angstrom": [[0.0, 4.986, 0.0], [-18.994, 0.0, 0.0], [0.0, 0.0, 28.96]], "elements": ["O", "O", "O", "Ga", "Ga", "Ga", "Li", "Li", "Li", "O", "O", "O", "O", "O", "O", "Li", "Li", "Li", "Ga", "Ga", "Ga", "O", "O", "O", "O", "O", "O", "Ga", "Ga", "Ga", "Li", "Li", "Li", "O", "O", "O", "O", "O", "O", "Li", "Li", "Li", "Ga", "Ga", "Ga", "O", "O", "O", "O", "O", "O", "Ga", "Ga", "Ga", "Li", "Li", "Li", "O", "O", "O", "O", "O", "O", "Li", "Li", "Li", "Ga", "Ga", "Ga", "O", "O", "O", "O", "O", "O", "Ga", "Ga", "Ga", "Li", "Li", "Li", "O", "O", "O", "O", "O", "O", "Li", "Li", "Li", "Ga", "Ga", "Ga", "O", "O", "O", "Pt", "Pt", "Pt", "Pt", "Pt", "Pt", "Pt", "Pt", "Pt", "Pt", "Pt", "Pt", "Pt", "Pt", "Pt", "Pt", "Pt", "Pt", "Pt", "Pt", "Pt", "Pt", "Pt", "Pt", "Pt", "Pt", "Pt", "Pt", "Pt", "Pt", "Pt", "Pt", "Pt", "Pt", "Pt", "Pt", "Pt", "Pt", "Pt", "Pt", "Pt", "Pt", "Pt", "Pt", "Pt", "Pt", "Pt", "Pt", "Pt", "Pt", "Pt", "Pt", "Pt", "Pt", "Pt", "Pt"], "positions_angstrom": [[-2.401, 0.642, 5.5], [-8.732, 0.642, 5.5], [-15.063, 0.642, 5.5], [-3.971, 0.051, 6.17], [-10.302, 0.051, 6.17], [-16.633, 0.051, 6.17], [-18.28, 2.515, 5.519], [-5.618, 2.515, 5.519], [-11.949, 2.515, 5.519], [-5.557, 0.669, 5.578], [-11.889, 0.669, 5.578], [-18.22, 0.669, 5.578], [-0.811, 3.185, 6.207], [-7.142, 3.185, 6.207], [-13.473, 3.185, 6.207], [-2.34, 2.503, 5.521], [-8.672, 2.503, 5.521], [-15.003, 2.503, 5.521], [-0.82, 4.982, 6.258], [-7.151, 4.982, 6.258], [-13.483, 4.982, 6.258], [-3.992, 3.185, 6.326], [-10.323, 3.185, 6.326], [-16.655, 3.185, 6.326], [-0.87, 0.578, 8.069], [-7.202, 0.578, 8.069], [-13.533, 0.578, 8.069], [-3.97, 2.577, 8.057], [-10.301, 2.577, 8.057], [-16.633, 2.577, 8.057], [-0.788, 2.545, 7.984], [-7.119, 2.545, 7.984], [-13.45, 2.545, 7.984], [-3.9, 0.679, 8.064], [-10.231, 0.679, 8.064], [-16.563, 0.679, 8.064], [-2.444, 3.165, 8.901], [-8.775, 3.165, 8.901], [-15.106, 3.165, 8.901], [-5.544, 0.05, 8.96], [-11.876, 0.05, 8.96], [-18.207, 0.05, 8.96], [-2.368, 0.029, 8.968], [-8.699, 0.029, 8.968], [-15.03, 0.029, 8.968], [-5.466, 3.073, 9.004], [-11.798, 3.073, 9.004], [-18.129, 3.073, 9.004], [-2.391, 0.59, 10.709], [-8.68, 0.588, 10.714], [-15.023, 0.574, 10.733], [-5.554, 2.532, 10.761], [-11.868, 2.55, 10.788], [-18.246, 2.539, 10.772], [-2.43, 2.55, 10.761], [-8.729, 2.554, 10.763], [-15.086, 2.57, 10.838], [-5.629, 0.68, 10.818], [-11.954, 0.693, 10.848], [-18.323, 0.682, 10.821], [-0.795, 3.18, 11.571], [-7.073, 3.18, 11.585], [-13.375, 3.192, 11.635], [-3.987, 0.053, 11.661], [-10.285, 0.062, 11.668], [-16.669, 0.065, 11.694], [-0.869, 0.043, 11.616], [-7.164, 0.044, 11.629], [-13.496, 0.059, 11.664], [-4.075, 3.08, 11.736], [-10.359, 3.085, 11.744], [-16.8, 3.084, 11.778], [-0.963, 0.626, 13.352], [-7.172, 0.63, 13.373], [-13.538, 0.611, 13.429], [-4.051, 2.538, 13.502], [-10.21, 2.545, 13.514], [-16.784, 2.571, 13.579], [-0.888, 2.556, 13.472], [-7.066, 2.548, 13.477], [-13.419, 2.574, 13.639], [-3.907, 0.696, 13.514], [-10.113, 0.699, 13.501], [-16.633, 0.72, 13.564], [-2.531, 3.22, 14.331], [-8.635, 3.218, 14.294], [-15.18, 3.243, 14.198], [-5.561, 5.031, 14.228], [-11.805, 5.032, 14.192], [-18.345, 5.042, 14.205], [-2.399, 5.109, 14.427], [-8.594, 5.103, 14.441], [-15.07, 5.086, 14.375], [-5.521, 3.145, 14.404], [-11.624, 3.154, 14.514], [-18.35, 3.148, 14.408], [-18.956, 8.012, 16.432], [-17.664, 5.59, 16.734], [-21.723, 7.966, 16.51], [-20.371, 5.539, 16.599], [-24.485, 7.95, 16.461], [-23.116, 5.49, 16.628], [-27.218, 7.96, 16.492], [-25.86, 5.48, 16.583], [-29.988, 8.076, 16.522], [-28.582, 5.569, 16.645], [-32.639, 8.141, 16.762], [-31.289, 5.644, 16.753], [-35.292, 8.1, 16.723], [-33.963, 5.665, 16.712], [-19.068, 4.893, 18.954], [-17.713, 7.405, 18.946], [-21.766, 4.89, 18.951], [-20.392, 7.412, 18.819], [-24.476, 4.885, 18.932], [-23.111, 7.394, 18.84], [-27.175, 4.893, 18.954], [-25.838, 7.401, 18.808], [-29.876, 4.894, 18.965], [-28.545, 7.414, 18.863], [-32.608, 4.901, 19.009], [-31.228, 7.406, 18.98], [-35.337, 4.896, 19.0], [-33.975, 7.383, 19.009], [-19.041, 6.616, 21.194], [-17.685, 4.123, 21.194], [-21.755, 6.616, 21.194], [-20.398, 4.123, 21.194], [-24.468, 6.616, 21.194], [-23.112, 4.123, 21.194], [-27.182, 6.616, 21.194], [-25.825, 4.123, 21.194], [-29.895, 6.616, 21.194], [-28.538, 4.123, 21.194], [-32.609, 6.616, 21.194], [-31.252, 4.123, 21.194], [-35.322, 6.616, 21.194], [-33.965, 4.123, 21.194], [-19.041, 8.278, 23.46], [-17.685, 5.785, 23.46], [-21.755, 8.278, 23.46], [-20.398, 5.785, 23.46], [-24.468, 8.278, 23.46], [-23.112, 5.785, 23.46], [-27.182, 8.278, 23.46], [-25.825, 5.785, 23.46], [-29.895, 8.278, 23.46], [-28.538, 5.785, 23.46], [-32.609, 8.278, 23.46], [-31.252, 5.785, 23.46], [-35.322, 8.278, 23.46], [-33.965, 5.785, 23.46]]}, "structure_relaxed_by_DFT": {"cell_angstrom": [[0.0, 4.986, 0.0], [-18.994, 0.0, 0.0], [0.0, 0.0, 28.96]], "elements": ["O", "O", "O", "Ga", "Ga", "Ga", "Li", "Li", "Li", "O", "O", "O", "O", "O", "O", "Li", "Li", "Li", "Ga", "Ga", "Ga", "O", "O", "O", "O", "O", "O", "Ga", "Ga", "Ga", "Li", "Li", "Li", "O", "O", "O", "O", "O", "O", "Li", "Li", "Li", "Ga", "Ga", "Ga", "O", "O", "O", "O", "O", "O", "Ga", "Ga", "Ga", "Li", "Li", "Li", "O", "O", "O", "O", "O", "O", "Li", "Li", "Li", "Ga", "Ga", "Ga", "O", "O", "O", "O", "O", "O", "Ga", "Ga", "Ga", "Li", "Li", "Li", "O", "O", "O", "O", "O", "O", "Li", "Li", "Li", "Ga", "Ga", "Ga", "O", "O", "O", "Pt", "Pt", "Pt", "Pt", "Pt", "Pt", "Pt", "Pt", "Pt", "Pt", "Pt", "Pt", "Pt", "Pt", "Pt", "Pt", "Pt", "Pt", "Pt", "Pt", "Pt", "Pt", "Pt", "Pt", "Pt", "Pt", "Pt", "Pt", "Pt", "Pt", "Pt", "Pt", "Pt", "Pt", "Pt", "Pt", "Pt", "Pt", "Pt", "Pt", "Pt", "Pt", "Pt", "Pt", "Pt", "Pt", "Pt", "Pt", "Pt", "Pt", "Pt", "Pt", "Pt", "Pt", "Pt", "Pt"], "positions_angstrom": [[-2.401, 0.642, 5.5], [-8.732, 0.642, 5.5], [-15.063, 0.642, 5.5], [-3.971, 0.051, 6.17], [-10.302, 0.051, 6.17], [-16.633, 0.051, 6.17], [-18.28, 2.515, 5.519], [-5.618, 2.515, 5.519], [-11.949, 2.515, 5.519], [-5.557, 0.669, 5.578], [-11.889, 0.669, 5.578], [-18.22, 0.669, 5.578], [-0.811, 3.185, 6.207], [-7.142, 3.185, 6.207], [-13.473, 3.185, 6.207], [-2.34, 2.503, 5.521], [-8.672, 2.503, 5.521], [-15.003, 2.503, 5.521], [-0.82, 4.982, 6.258], [-7.151, 4.982, 6.258], [-13.483, 4.982, 6.258], [-3.992, 3.185, 6.326], [-10.323, 3.185, 6.326], [-16.655, 3.185, 6.326], [-0.87, 0.578, 8.069], [-7.202, 0.578, 8.069], [-13.533, 0.578, 8.069], [-3.97, 2.577, 8.057], [-10.301, 2.577, 8.057], [-16.633, 2.577, 8.057], [-0.788, 2.545, 7.984], [-7.119, 2.545, 7.984], [-13.45, 2.545, 7.984], [-3.9, 0.679, 8.064], [-10.231, 0.679, 8.064], [-16.563, 0.679, 8.064], [-2.444, 3.165, 8.901], [-8.775, 3.165, 8.901], [-15.106, 3.165, 8.901], [-5.544, 0.05, 8.96], [-11.876, 0.05, 8.96], [-18.207, 0.05, 8.96], [-2.368, 0.029, 8.968], [-8.699, 0.029, 8.968], [-15.03, 0.029, 8.968], [-5.466, 3.073, 9.004], [-11.798, 3.073, 9.004], [-18.129, 3.073, 9.004], [-2.398, 0.601, 10.707], [-8.68, 0.599, 10.713], [-15.027, 0.582, 10.73], [-5.556, 2.536, 10.756], [-11.865, 2.551, 10.78], [-18.257, 2.54, 10.763], [-2.435, 2.554, 10.761], [-8.724, 2.558, 10.761], [-15.09, 2.573, 10.83], [-5.626, 0.685, 10.82], [-11.95, 0.695, 10.845], [-18.328, 0.685, 10.82], [-0.801, 3.186, 11.572], [-7.071, 3.189, 11.588], [-13.373, 3.195, 11.632], [-3.99, 0.064, 11.655], [-10.281, 0.07, 11.654], [-16.679, 0.074, 11.671], [-0.877, 0.048, 11.606], [-7.165, 0.051, 11.622], [-13.497, 0.062, 11.644], [-4.076, 3.095, 11.73], [-10.354, 3.099, 11.729], [-16.807, 3.1, 11.76], [-0.972, 0.643, 13.337], [-7.171, 0.653, 13.362], [-13.546, 0.626, 13.403], [-4.053, 2.555, 13.491], [-10.199, 2.561, 13.493], [-16.798, 2.586, 13.551], [-0.9, 2.57, 13.454], [-7.061, 2.571, 13.465], [-13.434, 2.595, 13.583], [-3.91, 0.715, 13.51], [-10.107, 0.716, 13.482], [-16.645, 0.736, 13.533], [-2.536, 3.242, 14.324], [-8.629, 3.241, 14.281], [-15.202, 3.265, 14.178], [-5.569, 5.048, 14.215], [-11.814, 5.051, 14.164], [-18.354, 5.056, 14.176], [-2.394, 5.132, 14.425], [-8.592, 5.129, 14.436], [-15.08, 5.112, 14.342], [-5.518, 3.167, 14.399], [-11.614, 3.179, 14.484], [-18.365, 3.166, 14.386], [-18.942, 8.063, 16.415], [-17.665, 5.651, 16.69], [-21.715, 8.018, 16.513], [-20.376, 5.586, 16.602], [-24.481, 8.02, 16.459], [-23.113, 5.558, 16.613], [-27.223, 8.012, 16.5], [-25.849, 5.542, 16.582], [-29.996, 8.147, 16.499], [-28.567, 5.621, 16.641], [-32.636, 8.202, 16.723], [-31.273, 5.71, 16.715], [-35.281, 8.168, 16.677], [-33.957, 5.726, 16.669], [-19.053, 4.86, 18.866], [-17.692, 7.384, 18.884], [-21.756, 4.868, 18.878], [-20.37, 7.388, 18.783], [-24.475, 4.869, 18.852], [-23.106, 7.386, 18.818], [-27.18, 4.863, 18.879], [-25.837, 7.382, 18.795], [-29.886, 4.866, 18.877], [-28.558, 7.39, 18.824], [-32.612, 4.892, 18.924], [-31.242, 7.392, 18.916], [-35.326, 4.879, 18.912], [-33.972, 7.375, 18.939], [-19.042, 6.576, 21.098], [-17.685, 4.083, 21.098], [-21.756, 6.576, 21.098], [-20.399, 4.083, 21.098], [-24.469, 6.576, 21.098], [-23.112, 4.083, 21.098], [-27.182, 6.576, 21.098], [-25.826, 4.083, 21.098], [-29.896, 6.576, 21.098], [-28.539, 4.083, 21.098], [-32.609, 6.576, 21.098], [-31.253, 4.083, 21.098], [-35.323, 6.576, 21.098], [-33.966, 4.083, 21.098], [-19.042, 8.238, 23.365], [-17.685, 5.745, 23.365], [-21.756, 8.238, 23.365], [-20.399, 5.745, 23.365], [-24.469, 8.238, 23.365], [-23.112, 5.745, 23.365], [-27.182, 8.238, 23.365], [-25.826, 5.745, 23.365], [-29.896, 8.238, 23.365], [-28.539, 5.745, 23.365], [-32.609, 8.238, 23.365], [-31.253, 5.745, 23.365], [-35.323, 8.238, 23.365], [-33.966, 5.745, 23.365]]}, "notes_on_the_results": {"warnings": ["The film lies on a reconstruction that, when bare, is 0.67 J/m² above the other. The work to part assumes that the face has time to rebuild as it's bared, and would be 1.87 J/m² if it hadn't. A film that is laid cold may stay on the lower reconstruction, where it takes 0.82 J/m² to part.", "The face's reconstructions come from short searches, so the film or the bare face may prefer yet another."], "why_null": "work_to_part_by_PET_MAD_J_per_m2 and given_back_as_sides_relax_J_per_m2 weren't calculated for the slabs that give the work to part."}, "run_times": ["search of a film's placings with PET-MAD (152 atoms): 119 s on 16 vCPUs (AMD EPYC).", "r²SCAN+rVV10 relaxation of a slab, 5 runs (56 to 152 atoms): 85 to 547 s each on 16 vCPUs (AMD EPYC, Intel Xeon).", "r²SCAN+rVV10 single point of a bare slab, 2 runs (96 atoms): 32 to 74 s each on 16 vCPUs (AMD EPYC, Intel Xeon).", "r²SCAN+rVV10 single point of a bare film in the DFT code, 2 runs (56 atoms): 76 to 98 s each on 16 vCPUs (AMD EPYC).", "r²SCAN+rVV10 single point of a joined cell, 2 runs (152 atoms): 180 to 201 s each on 16 vCPUs (Intel Xeon).", "r²SCAN+rVV10 single point of a crystal (16 atoms): 10 s on 16 vCPUs (Intel Xeon).", "HSE06 single point of a crystal (16 atoms): 24 s on 16 vCPUs (Intel Xeon).", "search of a film's placings with PET-MAD (152 atoms): 71 s on 16 vCPUs (Intel Xeon).", "r²SCAN+rVV10 relaxation of a joined cell (152 atoms): 1,074 s on 16 vCPUs (Intel Xeon).", "r²SCAN+rVV10 relaxation of a bare slab, 2 runs (96 atoms): 189 to 608 s each on 16 vCPUs (Intel Xeon).", "r²SCAN+rVV10 relaxation of a bare film in the DFT code, 2 runs (56 atoms): 209 to 241 s each on 16 vCPUs (AMD EPYC)."]}